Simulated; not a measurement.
{"formula": "La4Bi2S9", "space_group": "Pnma", "property": "point defect", "of": {"defect": "Bi on La's site", "site": ["La", "4c", 0.3206, 0.25, 0.2674]}, "method": {"name": "r²SCAN+rVV10 supercell at one k-point, searched from several starting structures in PBEsol, corrected for its size, and set against HSE06's band edges", "program": "VASP 6.6.1, with our DFT code for the band edges and the permittivity, and pydefect 0.10.1 for the correction"}, "notes": ["Charges from +2 to 0 were calculated, in a supercell of 180 atoms whose images lie 12.1 Å apart. There, at one mean-value k-point, away from Γ, VASP relaxed twelve defect structures with PBEsol, and then, with r²SCAN+rVV10, the best at each charge that the defect held. A relaxation stops, often at its first step in the second functional, once it is predicted to gain under 4 meV more in the first or 8 meV in the second, and that gain is counted. One that runs out of steps may have up to 50 meV left. The size correction (after Kumagai and Oba) uses a static permittivity of 23 to 30 by axis. Of three sites it is on the one that is lowest at a charge of +2, by 0.04 and 0.25 eV in PBEsol. Its other charges were started only there, and on another site its levels may differ. Of the four sites that La has, only three were calculated.", "Only the nearest neighbours are listed, so longer bonds may be left out."], "caution": "Some of these results are doubtful; see the notes after them.", "values": {"host_band_gap_eV": 1.71, "stable_charges": [0], "further_charges_may_be_stable": true, "transition_levels": [], "formation_energy_with_fermi_level_at_valence_band_top_eV": {"0": 0.2}, "formation_energy_with_fermi_level_in_mid_gap_eV": 0.2, "growth_for_these_energies": {"favours_the_defect": "most", "chemical_potentials_from_elements_at_0_K_eV": {"Bi": 0.0, "La": -5.16}, "in_equilibrium_with": ["the phases into which the crystal would decompose, in its place", "solid La₂S₃ from the Materials Project", "solid LaBiS₃ (structure by analogy)"]}}, "structure": {"cell": {"a": 28.467, "b": 4.025, "c": 12.907}, "sites": [["La", "4c", 0.0509, 0.25, 0.2444], ["La", "4c", 0.1866, 0.25, 0.1124], ["La", "4c", 0.3075, 0.25, 0.9319], ["La", "4c", 0.3206, 0.25, 0.2674], ["Bi", "4c", 0.0606, 0.25, 0.5742], ["Bi", "4c", 0.4344, 0.25, 0.4445], ["S", "4c", 0.1341, 0.25, 0.9013], ["S", "4c", 0.1453, 0.25, 0.322], ["S", "4c", 0.1574, 0.25, 0.598], ["S", "4c", 0.2558, 0.25, 0.7358], ["S", "4c", 0.2687, 0.25, 0.469], ["S", "4c", 0.3881, 0.25, 0.6286], ["S", "4c", 0.4396, 0.25, 0.2115], ["S", "4c", 0.4602, 0.25, 0.9049], ["S", "4c", 0.4987, 0.25, 0.6119]], "relaxed_in": "r²SCAN+rVV10", "starting_structure": "a calculated one from the Materials Project"}, "ground_state": {"method": "r²SCAN+rVV10", "program": "our DFT code", "energy_above_hull_meV_per_atom": 13, "magnetic_order": "none"}, "notes_on_the_results": {"notes": ["Aligned by the mean electrostatic potential, HSE06's valence-band top lies 0.32 eV below r²SCAN+rVV10's, and its conduction-band bottom 0.12 eV above r²SCAN+rVV10's, whose gap is 1.27 eV with the supercell's settings. These values leave out spin–orbit coupling, which narrows the ground state's gap by 0.03 eV. Unless it is said below, a deep level stays put while those edges move, so its depth changes by that edge's shift.", "The defect is neutral at every Fermi level, with no level in the gap.", "At a charge of 0, it has 5 S at 2.64 to 2.91 Å, where La had 8 S at 2.95 to 3.46 Å (of which 3 S are now 3.39 to 3.98 Å away), and lies 0.4 Å off the site.", "These energies put the crystal 13 meV per atom above its competing phases of other formulas, which is within the functional's error, so it is taken as level with them, which narrows the chemical potentials' range or fixes them.", "Much of the conduction-band bottom lies on La, whose 4f levels r²SCAN+rVV10 misplaces, so the defect's levels are less sure than usual. No run was made at a negative charge, since the search stops where PBEsol shows no level of the defect's own for more electrons, so such a state isn't ruled out.", "The remaining notes are on the crystal's structure and ground state.", "Spin–orbit coupling narrows the gap in r²SCAN+rVV10 little, if at all. In our tests on such compounds of Pb, Bi or Po, that gap was typically 20 to 30% narrower than HSE06's, which may itself be too wide."], "on_the_method": {"known_error": "This sort of defect wasn't checked systematically, but donors' levels deeper than 0.1 eV were 0.4 eV from measured ones on average, and anion vacancies' 0.6 eV; formation energies were 0.5 eV off for Schottky and Frenkel pairs, nearly all in halides, and a like calculation of neutral oxygen vacancies was 0.8 eV off."}}, "run_times": {"this_property": ["Our DFT code, r²SCAN single point, 2 runs (60 atoms): 23 s (10 k-points) and 47 s (28 k-points) on 16 vCPUs (AMD EPYC).", "Our DFT code, r²SCAN single point with band energies, 2 runs (60 atoms, 10 k-points): 35 s (bands at 9 k-points) and 99 s (bands at 40 k-points) on 16 vCPUs (AMD EPYC).", "Our DFT code, HSE06 single point (60 atoms, 6 k-points): 12 min on 32 vCPUs (AMD EPYC).", "Our DFT code, r²SCAN single point with band energies (60 atoms, 21 k-points, bands at 4 k-points): 21 s on 16 vCPUs (AMD EPYC).", "Our DFT code, r²SCAN DFPT Γ-point phonons, permittivity and Born charges with their ground state (60 atoms, 16 k-points, further k-points of its own for the field's response): 15 min on 16 vCPUs (AMD EPYC).", "pydefect, finite-size charge corrections, 7 runs: 3 to 4 s each on 4 vCPUs (AMD EPYC), summing to 25 s.", "Its runs, timed or not, include those on the perfect crystal, and any on an element, but not those behind its hull of competing phases."]}}